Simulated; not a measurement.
{"step": "Ru(CH3NC(CH2)NCH3)(Me-amd)(CO)2* → Ru(Me-amd)(CO)2* + CH3NC(CH2)NCH3*", "abbreviations": {"Me-amd": "N,N'-dimethylacetamidinate, C4H9N2"}, "face": "Ru(10-11)", "about": "Part of a network of reactions for the thermal atomic layer deposition of Ru on itself. The slab was cut from the crystal at rev-vdW-DF2's lattice (a = 2.711, c = 4.276 Å), and is 6.5 Å thick, with its lowest 50% of atoms held. In rev-vdW-DF2 its surface energy is 10% above that of the lowest face that was tried, (0001). In rev-vdW-DF2's tests of this slab with Cl, CO and an adatom, a finer k-mesh than the energies' moved an energy of adsorption by up to 0.02 eV (1.0%), a wider cell (where the site was the same) by 0.008 eV (0.4%), and more held layers by 0.09 eV (4.8%), where the percentages are of those energies' mean size.", "method": "Plane-wave PAW DFT in our DFT code. rev-vdW-DF2 made the structures and vibrations, from starts that learned potentials proposed, and r²SCAN+rVV10, optB88-vdW and RPBE are single points on those structures. optB88-vdW is close kin to rev-vdW-DF2, so their agreement shows little, and RPBE has no dispersion, so it binds large fragments too weakly. A star marks what is adsorbed. Each fragment is alone in its cell on a clean face, where a film that grows is crowded and rough. Energies are electronic, with no zero-point energy unless they say so. The slab is Ru96, with its lowest 48 atoms held, in a cell of 1.59 nm² by 25 Å, with a dipole correction. Its k-mesh is 2×2 shifted for structures and 2×2 shifted for energies, which are extrapolated from a Gaussian smearing of 0.2 eV. Each energy had a search for lower electronic states. rev-vdW-DF2's also tested for a magnet, and the other methods have spin only where it found one. Wavenumbers are with the slab held still, so by the reduced mass the stretch of a bond to one of its atoms is too low, by up to about half where that atom is much the lighter. Reactants and products are each at their lowest found, and apart, from runs that aren't among those timed here. Atoms count as bonded within 1.22 times the sum of their covalent radii plus 0.1 Å, and hollows of different stacking aren't told apart.", "search": "The learned potential PET-MAD began 32 scans, and refined the lowest, which it also tried at 24 other places. Another learned potential climbed from 32 copies of the lowest tops. DFT tried 3 of the lowest paths, and a lower one may exist. Moves between sites and conformers are taken to be faster than the step. One calculator jumped between all these structures, which is the likely cause of any warning on its trajectory's energy.", "known_errors": ["Against 15 barriers of small molecules on Ru, Rh, Ir and NiAl, derived from measurements (three are those of functionals that match molecular beams, one of them RPBE), the mean absolute error was 0.41 eV (46% of the mean size) in rev-vdW-DF2, 0.50 (55%) in r²SCAN+rVV10, 0.35 (39%) in optB88-vdW and 0.16 (18%) in RPBE. On average rev-vdW-DF2 put the 7 from the gas 0.56 eV (77%) too low, the 5 splittings on the surface 0.29 eV (31%) too low and the 3 recombinations 0.28 eV (22%) too high. In rev-vdW-DF2, 29 differences between them of over 0.2 eV (0.87 on average) were 58% off, and 86% had the right sign. So rev-vdW-DF2 missed our pass mark (0.2 eV and 25%, with differences under 50% off and 85% right in sign). RPBE met it. Trends between faces are barely tested. No measured case had a halogen, a precursor or a large ligand, or was on Mo or a silicide.", "In all 26 whole reactions that were checked against tabulated enthalpies (of metal halides, carbonyls and RuO₄), all four methods put the way from the gaseous precursor to the film too far uphill, by a mean 1.6 to 1.9 eV a molecule (47% to 57% of the mean size). Their spread doesn't show this error, and how it's shared among the steps is unknown.", "A random 162 steps were searched again on PET-MAD alone, about three times as hard and from another seed. In rev-vdW-DF2 its top was over 0.1 eV lower (about 14% of a typical barrier) in 24, and that much higher in 11. Only 10 of the lower ones were converged saddles that lead to the products, and those were at most 0.5 eV lower.", "As a test of the program alone, VASP made r²SCAN+rVV10 single points on the same structures for 1099 steps of smaller fragments without spin. Its barriers differed from our DFT code's by a mean 0.004 eV (0.6% of their mean size), and by at most 0.03."], "outcome": "The top is a saddle that was converged on DFT's forces, with a negative curvature along its mode. DFT relaxations from its two sides gave the structures before and after it. Those could stop at 0.05 eV/Å, so either may be a shelf and no true minimum.", "top_above_the_reactants_eV": {"rev-vdW-DF2": 0.72, "r²SCAN+rVV10": 0.79, "optB88-vdW": 0.66, "RPBE": 0.52, "range": "0.27 eV, 40% of their mean size (0.13 eV without RPBE)"}, "reaction_energy_eV": {"rev-vdW-DF2": -0.88, "r²SCAN+rVV10": -0.78, "optB88-vdW": -0.87, "RPBE": -1.3, "range": "0.52 eV, 54% of their mean size (0.10 eV without RPBE)", "signs": "agree"}, "rates": {"about": "By transition-state theory, at kT/h over the highest in free energy of the top and the two sides, with no tunnelling, diffusion or count of equivalent paths. Where two fragments meet, a constant is per site, and is to be multiplied by both coverages. The adsorbate's atoms vibrate harmonically on a rigid slab, with imaginary modes and those under 50 cm⁻¹ raised to that, which understates the entropy of what is loosely bound.", "°C": [200, 300, 400], "forward": {"rev-vdW-DF2_zero_point_change_to_the_top_eV": -0.12, "rev-vdW-DF2_prefactor_over_the_top_at_300_°C_per_s": "1.6e+13", "log10_rate_constant_per_s": {"rev-vdW-DF2": [6.8, 8.0, 8.8], "r²SCAN+rVV10": [6.0, 7.3, 8.3], "optB88-vdW": [7.4, 8.4, 9.2], "RPBE": [8.9, 9.7, 10.3], "range": [2.9, 2.4, 2.0], "range_without_RPBE": [1.4, 1.1, 0.9]}}, "backward": {"rev-vdW-DF2_zero_point_change_to_the_top_eV": -0.05, "rev-vdW-DF2_prefactor_over_the_top_at_300_°C_per_s": "2.3e+12", "log10_rate_constant_per_s": {"rev-vdW-DF2": [-4.0, -1.2, 0.8], "r²SCAN+rVV10": [-3.8, -1.0, 1.0], "optB88-vdW": [-3.4, -0.6, 1.3], "RPBE": [-6.5, -3.2, -0.9], "range": [3.1, 2.6, 2.2], "range_without_RPBE": [0.6, 0.6, 0.5]}}}, "in_rev-vdW-DF2": {"apart": {"Ru(CH3NC(CH2)NCH3)(Me-amd)(CO)2*": "Ru to 4 Ru; C to 1 Ru (×3); N to 2 Ru (×2); N to 1 Ru (×2); C to 2 Ru", "Ru(Me-amd)(CO)2*": "Ru to 4 Ru; N to 1 Ru (×2); C to 1 Ru (×3)", "CH3NC(CH2)NCH3*": "C to 1 Ru (×2); N to 2 Ru (×2)"}, "along_the_path": {"before": {"eV_against_the_top_on_the_structures_mesh": -0.47, "parting_Ru1–N6_Å": 2.21, "bonded": "Ru to 4 Ru; C to 1 Ru (×3); N to 1 Ru (×4)"}, "top": {"eV_against_the_top_on_the_structures_mesh": 0.0, "parting_Ru1–N6_Å": 3.0, "bonded": "Ru to 4 Ru; C to 1 Ru (×4); N to 1 Ru (×4)"}, "after": {"eV_against_the_top_on_the_structures_mesh": -0.47, "parting_Ru1–N6_Å": 3.64, "bonded": "Ru to 4 Ru; C to 1 Ru (×4); N to 2 Ru; N to 1 Ru (×3)"}}, "at_the_top": {"bonds_to_the_slab_Å": {"Ru1–Ru(s)": [2.64, 2.7, 2.81, 2.86], "C2–Ru(s)": [2.31], "C5–Ru(s)": [2.32], "N6–Ru(s)": [2.03], "N11–Ru(s)": [2.06], "N20–Ru(s)": [2.11], "C21–Ru(s)": [2.12], "N26–Ru(s)": [2.11], "C31–Ru(s)": [2.05]}, "own_bonds_Å": {"C2–C5": 1.44, "C5–N6": 1.41, "N6–C7": 1.46, "C5–N11": 1.38, "N11–C12": 1.44, "C12–H13": 1.15, "Ru1–N20": 2.1, "C16–N20": 1.46, "N20–C21": 1.48, "C21–C22": 1.51, "Ru1–N26": 2.05, "C21–N26": 1.47, "N26–C27": 1.46, "Ru1–C31": 2.05, "C31–O32": 1.19, "Ru1–C33": 1.88, "C33–O34": 1.17}, "bader_charge_e": -1.25, "bader_charges_e": {"Ru1": 0.73, "C2": -0.2, "C5": 0.69, "N6": -0.97, "C7": 0.3, "N11": -0.99, "C12": 0.34, "C16": 0.32, "N20": -0.95, "C21": 0.43, "C22": 0.02, "N26": -0.94, "C27": 0.32, "C31": 0.72, "O32": -1.12, "C33": 0.87, "O34": -1.13}, "work_function_eV": {"clean": 5.2, "with_it": 4.4}, "d_band_centre_of_the_bonded_atoms_when_clean_eV": -1.38, "largest_move_of_a_slab_atom_Å": 0.13, "wavenumbers_cm-1": "128i 46 65 70 103 109 113 113 120 151 162 165 179 190 204 213 219 241 266 271 274 279 288 308 329 343 350 355 361 369 385 393 409 434 444 468 477 489 510 516 545 562 586 635 655 725 804 820 882 907 992 1004 1011 1021 1043 1063 1070 1076 1097 1107 1109 1114 1115 1135 1190 1237 1274 1340 1344 1352 1375 1380 1389 1391 1395 1395 1404 1405 1418 1433 1437 1440 1452 1750 1918 2327 2486 2828 2832 2851 2894 2909 2942 2943 2949 3009 3018 3021 3024 3039 3061 3072", "structure_Å": "Ru1 0.00 0.00 1.88; C2 -1.70 5.04 1.90; H3 -2.68 5.47 2.18; H4 -0.87 5.61 2.34; C5 -1.59 3.60 1.84; N6 -0.34 2.98 1.82; C7 0.74 3.59 2.58; H8 1.27 4.44 2.04; H9 1.49 2.82 2.82; H10 0.37 4.03 3.52; N11 -2.68 2.75 1.78; C12 -3.88 3.17 2.47; H13 -4.44 4.06 1.99; H14 -3.65 3.55 3.48; H15 -4.58 2.33 2.54; C16 3.06 0.46 2.72; H17 3.03 1.53 2.50; H18 2.85 0.28 3.78; H19 4.09 0.11 2.50; N20 2.09 -0.23 1.87; C21 2.06 -1.71 1.96; C22 2.80 -2.34 3.12; H23 2.41 -2.00 4.10; H24 2.70 -3.44 3.07; H25 3.87 -2.11 3.07; N26 0.61 -1.96 1.87; C27 0.03 -2.98 2.74; H28 0.21 -2.74 3.80; H29 -1.04 -3.05 2.55; H30 0.48 -3.98 2.53; C31 -2.00 -0.41 2.09; O32 -2.80 -0.70 2.91; C33 -0.13 0.69 3.62; O34 -0.25 1.10 4.70; Ru(s) 1.97 0.23 -0.19; Ru(s) 0.19 -1.89 -0.19; Ru(s) -0.03 2.00 0.08; Ru(s) -1.89 -0.17 0.05; Ru(s) -0.96 4.47 -0.21; Ru(s) -2.74 2.35 -0.23; Ru(s) 2.82 -2.28 0.06"}}, "notes": ["Whatever has over nine atoms other than H is in a wider cell than the rest. Each energy is taken against its own cell's clean slab."], "run_times": ["a search for a fragment's poses with the learned potential PET-MAD (130 atoms): 1,754 s on 16 vCPUs (Intel Xeon).", "a search for a step's saddles with the learned potential PET-MAD (130 atoms): 1,517 s on 16 vCPUs (AMD EPYC).", "rev-vdW-DF2 search for a saddle and its ends in our DFT code, with the learned potential PET-MAD choosing the steps (130 atoms): 2,114 s on 16 vCPUs (Intel Xeon).", "rev-vdW-DF2 relaxation of a slab in our DFT code (96 atoms): 107 s on 16 vCPUs (Intel Xeon).", "rev-vdW-DF2 single point on a slab in our DFT code, with a search for lower electronic states, 3 runs (96 to 130 atoms): 45 to 670 s each on 16 vCPUs (AMD EPYC, Intel Xeon).", "r²SCAN+rVV10 single point on a slab in our DFT code, with a search for lower electronic states, 2 runs (96 to 130 atoms): 417 to 422 s each on 16 vCPUs (AMD EPYC, Intel Xeon).", "optB88-vdW single point on a slab in our DFT code, with a search for lower electronic states, 2 runs (96 to 130 atoms): 58 to 128 s each on 16 vCPUs (AMD EPYC, Intel Xeon).", "RPBE single point on a slab in our DFT code, with a search for lower electronic states, 2 runs (96 to 130 atoms): 39 to 92 s each on 16 vCPUs (AMD EPYC).", "searches for saddles and their ends with a learned potential, and not DFT (130 atoms): 24 s on one shared H100.", "rev-vdW-DF2 force constants of an adsorbate by finite differences in our DFT code, 6 runs (130 atoms): 1,010 to 2,366 s each on 16 vCPUs (AMD EPYC, Intel Xeon)."]}